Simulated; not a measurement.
{"material": "amorphous Al₅₅Si₂₆B₁₉ oxide", "nominal_atomic_percent": {"Al": 20.91, "B": 7.22, "O": 61.98, "Si": 9.89}, "how_its_cells_were_made": "The learned potential PET-MAD-S 1.6 cooled 6 melts of about 100 atoms (starting temperature 3900 to 4500 K) at 110 to 120 K/ps, with its pressure corrected to DFT's, to 45% of their starting temperature, and then to 300 K in a few ps. VASP, in r²SCAN+rVV10 without spin, then relaxed each glass's atoms and volume at 0 K. Springs kept the hot anions from pairing. So fast a quench leaves more disorder than a real glass has, and the composition may really crystallise or unmix.", "cell": "Number 4 of 6. One cell's values scatter about the glass's.", "atoms_in_the_cell": {"Al": 20, "B": 8, "O": 60, "Si": 9}, "structure": {"method": "A learned potential's quench, last relaxed in r²SCAN+rVV10 by our DFT code.", "cubic_cell_side_angstrom": 10.38, "positions_angstrom": {"Al": [[9.33, 6.99, 2.72], [6.89, 7.79, 3.68], [9.7, 2.5, 9.5], [0.91, 4.56, 2.01], [3.43, 8.51, 4.72], [4.09, 1.64, 8.68], [4.09, 5.84, 8.4], [6.95, 6.68, 9.14], [8.92, 4.78, 0.4], [5.46, 3.19, 5.29], [7.99, 1.67, 1.03], [5.83, 5.08, 0.6], [1.96, 0.65, 10.38], [9.68, 0.17, 7.53], [4.53, 5.93, 5.3], [2.56, 9.4, 7.67], [3.26, 5.79, 1.08], [7.97, 10.09, 2.68], [1.66, 7.23, 3.52], [5.45, 8.33, 6.6]], "B": [[9.65, 7.0, 5.38], [8.83, 9.47, 10.22], [3.05, 3.48, 0.29], [7.89, 6.74, 6.95], [8.64, 4.46, 7.96], [0.75, 8.81, 5.95], [6.98, 2.6, 8.79], [2.02, 7.12, 9.32]], "O": [[4.65, 6.64, 6.94], [0.92, 6.85, 10.08], [4.01, 4.2, 5.73], [3.09, 6.73, 4.68], [6.84, 0.23, 4.21], [8.28, 3.71, 3.78], [6.02, 4.85, 4.62], [6.6, 2.1, 6.02], [5.53, 7.72, 4.82], [0.93, 9.84, 6.9], [10.05, 1.93, 7.7], [10.31, 6.58, 4.25], [0.46, 7.89, 2.2], [9.19, 8.19, 0.31], [8.39, 10.27, 0.87], [8.98, 3.12, 0.92], [6.31, 8.09, 9.95], [5.07, 2.37, 3.83], [3.57, 2.13, 7.1], [6.42, 4.2, 2.0], [9.34, 4.24, 6.74], [1.88, 4.13, 0.61], [3.09, 0.15, 8.89], [3.16, 2.29, 10.06], [2.58, 0.6, 1.65], [6.5, 1.08, 1.91], [7.93, 1.89, 9.54], [7.64, 6.25, 3.14], [3.72, 9.06, 6.36], [5.7, 2.21, 8.9], [4.46, 10.28, 3.34], [8.9, 1.3, 2.8], [9.52, 4.27, 9.15], [8.52, 8.55, 3.44], [2.99, 4.56, 8.08], [8.27, 5.93, 8.0], [9.83, 5.56, 1.68], [2.13, 7.79, 8.17], [6.41, 8.63, 2.22], [9.07, 9.8, 8.95], [7.4, 3.71, 8.1], [1.29, 9.35, 0.08], [4.28, 9.16, 0.85], [1.42, 3.45, 6.26], [10.16, 7.91, 6.26], [6.03, 9.97, 6.68], [0.52, 1.51, 10.13], [0.45, 3.3, 3.04], [3.19, 6.56, 9.82], [4.94, 6.59, 1.37], [8.54, 0.12, 6.25], [2.95, 8.47, 2.94], [8.34, 6.64, 5.66], [2.12, 5.85, 2.42], [4.15, 4.27, 0.67], [9.85, 2.16, 5.11], [1.53, 8.69, 4.86], [7.51, 5.74, 0.21], [5.57, 5.53, 9.22], [6.93, 7.59, 7.41]], "Si": [[5.65, 1.01, 3.28], [9.5, 2.61, 3.59], [7.1, 4.7, 3.35], [3.47, 9.78, 2.11], [10.27, 2.97, 6.43], [5.52, 8.13, 0.95], [7.03, 0.55, 5.91], [0.42, 8.14, 0.58], [2.92, 3.56, 6.82]]}}, "density": {"method": "The volume that VASP's r²SCAN+rVV10 gave after the learned potential's quench.", "known_error": "It was 4% from the measured density (root mean square) in 45 oxide glasses and dense films.", "g_per_cm3": 2.73}, "thermal_conductivity": {"method": "Calculated by the harmonic theory of Allen and Feldman, in r²SCAN+rVV10 without spin, by our plane-wave PAW DFT code. That relaxed the cell's atoms again at its volume, to 0.003 eV/Å, and found its force constants by perturbation theory, at 500 eV and Γ. They were interpolated to 4×4×4 wavevectors, with the long-ranged forces of the Born charges. A mode's diffusivity sums its couplings to the others by the heat flux, and we gave that sum's delta function a Gaussian's standard deviation of 1.6 meV, which is four spacings of the lower half of the modes. The modes have Bose–Einstein statistics, and the structure is frozen at every temperature. Anharmonicity, the long free paths of sound waves, any electrons' heat and a film's interfaces are left out.", "known_error": "It usually reads low, and it failed its check on films. For about 55 bulk oxide glasses at room temperature, it gave a median 0.8 of the measured value, and 0.65 to 1.1 for eight in ten. About a quarter of those were measured as diffusivities, which we multiplied by our own heat capacities. For 19 oxide and nitride films the median was 0.8 too, but that range was 0.5 to 1.6, and it predicted the changes between one laboratory's films no better than assuming none. In–Zn and In–Ga–Zn oxides read 0.45 to 0.75, and no oxide of Hf or Zr could be checked. Other temperatures are nearly unchecked, and the cold values can be much lower still, as Si₃N₄'s was at 100 K.", "at_300_k_w_per_m_k": 1.1, "along_x_y_and_z_at_300_k_w_per_m_k": [1.16, 1.03, 1.1], "by_temperature_w_per_m_k": {"100 K": 0.474, "150 K": 0.704, "200 K": 0.877, "250 K": 1.0, "300 K": 1.1, "400 K": 1.22, "500 K": 1.3, "600 K": 1.35}}, "dielectric_response": {"method": "Perturbation theory in r²SCAN+rVV10 by our DFT code, on a shifted 2×2×2 mesh, with the ions' part from the harmonic modes at Γ. One soft mode can dominate that part in a cell.", "known_error": "These weren't themselves checked against measurements. In 356 oxide cells both constants were a median 2% above those of a method in VASP, whose static constant erred by about 25% against measured oxides. That one was 1.6 to 1.8 times too high for five of nine films with much La or Zr, and only 0.4 to 0.6 of the four highest measured constants, those of Nb₂O₅, SrTa₂O₆, LaLuO₃ and a bismuth borate.", "electronic_dielectric_constant": 2.55, "static_dielectric_constant": 6.89, "mean_born_charges_e": {"Al": 2.8, "B": 2.26, "O": -1.71, "Si": 3.15}}, "run_times": ["r²SCAN+rVV10 relaxation, perturbation theory with a field and Allen–Feldman sums in our DFT code (97 atoms): 423 s on 16 vCPUs (AMD EPYC)."]}